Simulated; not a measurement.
{"formula": "Mn2GeO4", "space_group": "Pbam", "property": "band gap", "method": {"name": "HSE06, without phonons or spin–orbit coupling", "program": "dft", "known_error": "In our tests on eight chalcogenides of divalent manganese, HSE06 missed the measured gap by 0.3 eV on average, and was about 1 eV too narrow in the one oxide."}, "notes": ["Whether the gap is direct is judged in the zone of the magnetic cell, which is twice as large as the crystal's primitive cell and folds its bands.", "The remaining notes are on the crystal's structure and ground state.", "The measured crystal that matches it was made under high pressure, and may be only metastable at normal pressure.", "A real form can lie above another if it is made at high pressure or temperature. DFT can also misrank two forms, as r²SCAN puts rutile above anatase, and hcp Co above bcc.", "r²SCAN+U can choose the wrong magnetic order, or give one to a crystal that really has none."], "caution": "The crystal's structure or ground state is in some doubt; see the notes after the results.", "structure": {"cell": {"a": 5.251, "b": 9.352, "c": 2.943}, "sites": [["Mn", "4g", 0.0609, 0.3235, 0], ["Ge", "2b", 0, 0, 0.5], ["O", "4g", 0.2302, 0.0431, 0], ["O", "4h", 0.1303, 0.8139, 0.5]], "relaxed_in": "r²SCAN+U (U = 1.7 eV on Mn)", "starting_structure": "a measured one from the Crystallography Open Database"}, "values": {"band_gap_eV": 2.43, "gap_type": "direct", "least_direct_gap_eV": 2.43, "sizes_of_the_largest_moments_within_atomic_spheres_μB": {"Mn": 4.2}}, "ground_state": {"method": "r²SCAN+U", "program": "dft", "energy_above_hull_meV_per_atom": 17, "band_gap_eV": 1.5, "magnetic_order": "antiferromagnetic"}, "notes_on_the_results": {"notes": ["The remaining notes are on the crystal's structure and ground state.", "The crystal lies 17 meV per atom above another structure of this formula, a measured one (COD 9000261) in space group Imma.", "In rougher runs, whose k-points may differ, another magnetic order has nearly the lowest one's energy, and a gap in r²SCAN+U that is about 0.7 eV wider."]}, "run_times": {"this_property": ["HSE06 single point with band energies (28 atoms, 24 k-points, bands at 1 k-point, spin-polarised): 46 s on 16 vCPUs (AMD EPYC)."]}}